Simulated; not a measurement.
{"formula": "BiSb2", "space_group": "C2/m", "property": "plasma frequency and Fermi velocity", "method": {"name": "r²SCAN+rVV10", "program": "The DFT code and BoltzTraP2 26.3.1", "known_error": "In our tests on 28 metals, its plasma frequencies missed the measured ones by 13% in the median and were mostly too high, most of all in the magnets Fe and FeSn, at 1.7 and 2.6 times the measured."}, "caution": "Some of these results are doubtful; see the notes after them.", "values": {"plasma_frequency_eV": null, "rms_fermi_velocity_1e5_m_per_s": null, "resistivity_times_mean_free_path_1e-16_ohm_m2": null}, "structure": {"cell": {"a": 12.251, "b": 4.275, "c": 8.936, "beta": 118.4}, "sites": [["Bi", "4i", 0.2363, 0, 0.3721], ["Sb", "4i", 0.0326, 0, 0.7343], ["Sb", "4i", 0.3918, 0, 0.019]], "relaxed_in": "r²SCAN+rVV10", "starting_structure": "a calculated one from the Open Quantum Materials Database"}, "ground_state": {"method": "r²SCAN+rVV10", "program": "dft", "energy_above_hull_meV_per_atom": 57, "magnetic_order": "none"}, "notes_on_the_results": {"notes": ["BoltzTraP2 interpolated the bands from 12495 irreducible k-points. The sums over the Fermi surface are at 300 K, without spin–orbit coupling. The plasma frequency is Drude's, unscreened. All electrons are taken to have one mean free path λ, which isn't calculated. Correlations that make electrons heavier are left out. The figures below failed a check, so they are only a guide, and aren't given as values.", "The plasma frequency is 0.45 eV at 5° from the normal to the bc plane, 0.30 at 5° from c and 0.25 along b, with a root mean square of 0.34. The root-mean-square velocity is 2.94 × 10⁵ m/s. On their own k-mesh, these sums have 0.018 states per eV and atom at the Fermi level.", "The resistivity times λ is 799 × 10⁻¹⁶ Ω m² at 4° from the normal to the bc plane, 1800 at 4° from c and 2200 along b, with a harmonic mean of 1300. A product of over 999 isn't given as a value, since it is only rough, and the k-mesh's noise can make it far too low.", "With under 0.02 states per eV and atom at the Fermi level the sums are unsure, since the k-meshes may miss or misjudge such small pockets of carriers. The valence and conduction bands overlap by next to nothing, if at all, so the number of carriers depends strongly on the temperature.", "The remaining notes are on the crystal's structure and ground state.", "Another structure of this formula, one built by analogy with a form of Y₃Bi₂Sb, in space group Cm, lies 49 meV per atom below the crystal.", "The ground state's bands, in r²SCAN+rVV10, touch or overlap only slightly, and that functional can close a real gap.", "Spin–orbit coupling takes the ground state's density of states at the Fermi level from 0.02 to 0.05 per eV per atom."]}, "run_times": {"this_property": ["r²SCAN+rVV10 single point with band energies, 16 runs (6 atoms, 108 k-points): from 6 s (bands at 320 k-points) to 74 s (bands at 2,984 k-points) on 16 vCPUs, summing to 8.4 min.", "BoltzTraP2, band interpolation and Boltzmann transport, 4 runs (6 atoms, 3 bands): from 3 s (119 irreducible k-points) to 19 s (2,093 irreducible k-points) on 4 vCPUs (Intel Xeon), summing to 30 s.", "BoltzTraP2, band interpolation and Boltzmann transport, 2 runs (6 atoms, 3 bands): 83 s (5,969 irreducible k-points) and 8.0 min (12,495 irreducible k-points) on 32 vCPUs.", "Together these used 7.3 vCPU-hours."]}}